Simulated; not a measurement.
{"formula": "CoOF3", "space_group": "C2/m", "property": "electric field gradients and quadrupole couplings", "method": {"name": "r²SCAN+U+rVV10 (U = 2.3 eV on Co)", "program": "dft", "known_error": "In our tests on 74 crystals, none a known magnet or with a U, 83 quadrupole couplings lay typically 10% from the measured ones, but small ones can be far off, and in four salts with nearly degenerate d orbitals Fe's Mössbauer splittings were mostly 1.6 to 3 times too large."}, "notes": ["The gradients are for atoms at rest. Vzz is the tensor's principal value of largest size. A coupling is the size of eQVzz/h, for the isotope's tabulated quadrupole moment Q (Stone, IAEA, INDC(NDS)-0833, 2021). A site's number counts its element's sites in the structure's order.", "The gradients are those of the magnetic state, whose order, uneven filling of the orbitals or slight distortion can give a site a gradient or an asymmetry that the structure's symmetry forbids. Where it makes a site's atoms differ, the largest is given. An NQR line leaves out the hyperfine field of that order, which would split it.", "The remaining notes are on the crystal's structure and ground state.", "A non-collinear magnetic order, of which none was calculated, may be lower.", "In our tests on five chlorides and bromides, the gap in r²SCAN with a U was up to 1.5 eV too narrow. We have tested no fluoride, whose gap may be several eV too narrow.", "r²SCAN+U+rVV10 can choose the wrong magnetic order, or give one to a crystal that really has none."], "caution": "The crystal's structure or ground state is in some doubt; see the notes after the results.", "structure": {"cell": {"a": 9.242, "b": 5.518, "c": 4.82, "beta": 108.19}, "sites": [["Co", "4i", 0.1682, 0, 0.493], ["O", "4i", 0.4507, 0, 0.3834], ["F", "4i", 0.0485, 0, 0.7512], ["F", "8j", 0.1911, 0.2647, 0.2537]], "relaxed_in": "r²SCAN+U+rVV10 (U = 2.3 eV on Co)", "starting_structure": "a calculated one from the Alexandria database"}, "values": {"sites": {"Co": {"Vzz_1e21_V_per_m2": -26.1, "asymmetry": 0.23, "Vzz_axis": "at 53° to its shortest bond (to F)", "isotope": "59Co", "quadrupole_coupling_size_MHz": 265, "highest_NQR_line_MHz": 56.5}, "O": {"Vzz_1e21_V_per_m2": 13.8, "asymmetry": 0.11, "isotope": "17O", "quadrupole_coupling_size_MHz": 8.55, "highest_NQR_line_MHz": 2.56}, "F1": {"Vzz_1e21_V_per_m2": 7.73, "asymmetry": 0.41}, "F2": {"Vzz_1e21_V_per_m2": 8.47, "asymmetry": 0.37}}}, "ground_state": {"method": "r²SCAN+U+rVV10", "program": "dft", "energy_above_hull_meV_per_atom": 138, "magnetic_order": "antiferromagnetic", "kind_of_order_is_decided_in_this_method": false}, "notes_on_the_results": {"notes": ["By Löwdin's projections, Co's d orbitals hold 6.76 electrons, and dxy + dx²−y² − (dxz + dyz)/2 − dz² is −0.77, with z along the axis of Vzz. These counts move charge from anions to cations, so they compare only between sites with like neighbours, and to about 0.03 electron. A positive imbalance makes Vzz more positive, but uneven p orbitals, which aren't counted, often outweigh it.", "The remaining notes are on the crystal's structure and ground state.", "The crystal holds O₂ or O₃ units that are hardly reduced. They gain from oxygen's fitted energy without having reacted, so it looks more stable than it is.", "The electrons with a U may settle in several states, and this is the lowest that a search found in this cell."]}, "run_times": {"this_property": ["r²SCAN+U+rVV10 single point with electric field gradients (20 atoms, 168 k-points, spin-polarised): 40 s on 16 vCPUs (AMD EPYC).", "r²SCAN+U+rVV10 single point (20 atoms, 168 k-points, spin-polarised): 43 s on 16 vCPUs (AMD EPYC).", "Together these used 22 vCPU-minutes."]}}